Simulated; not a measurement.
{"formula": "Ge13Sb13Te32", "space_group": "P1", "property": "relaxed structure and formation energy", "method": {"name": "r²SCAN+rVV10", "program": "dft"}, "notes": ["DFT took every step of the relaxation. No distortion of lower symmetry was looked for, except any that an order of spins or orbitals brings, so the crystal may be unstable against one.", "The values with spin–orbit coupling rest on a further run, with no atom moved. All the others leave it out.", "The hull is built from a list of measured and predicted phases of these elements, in the same method. Most of those were relaxed by a learned potential and then loosely by DFT, which in a few left the potential's cell as it was.", "The states at the Fermi level are averaged over about 0.1 eV.", "A label such as Ge1 counts that element's sites, in the structure's order.", "The formation energy is relative to diamond Ge, rhombohedral Sb and trigonal Te."], "values": {"formation_energy_eV_per_atom": -0.037, "energy_above_hull_meV_per_atom": 66, "cohesive_energy_eV_per_atom": 2.96, "band_gap_eV": 0.0, "states_at_fermi_level_per_eV_per_atom": 0.16, "unenhanced_sommerfeld_coefficient_mJ_per_K2_per_mol_of_atoms": 0.37, "density_g_per_cm3": 6.09, "volume_Å3_per_atom": 31.09, "magnetic_order": "none", "formation_energy_with_spin_orbit_eV_per_atom": -0.032, "band_gap_with_spin_orbit_eV": 0.0, "states_at_fermi_level_with_spin_orbit_per_eV_per_atom": 0.16, "dimensions_of_bonding": 3, "is_polar": true, "nearest_neighbours_Å": {"Ge–Te": 2.69, "Sb–Te": 2.77}, "neighbours": {"Ge1, Ge2, Ge4 and Ge12": "6 Te at 2.72 to 3.46 Å", "Ge3, Ge5, Ge7, Ge8, Ge10 and Ge13": "6 Te at 2.71 to 3.33 Å", "Ge6": "6 Te (3 at 2.78 to 2.82 and 3 at 3.17 to 3.29 Å)", "Ge9": "5 Te at 2.69 to 3.21 Å [1 more Te at 3.51 Å]", "Ge11": "6 Te at 2.80 to 3.16 Å [GeTe₆ octahedron, uneven bonds, angles 80 to 96°]", "Sb1 and Sb13": "6 Te at 2.95 to 3.20 Å [SbTe₆ octahedron, angles 84 to 96°]", "Sb2, Sb4, Sb5, Sb6, Sb11 and Sb12": "6 Te at 2.77 to 3.52 Å", "Sb3, Sb7, Sb8, Sb9 and Sb10": "6 Te at 2.79 to 3.46 Å [SbTe₆ octahedron, uneven bonds, angles 78 to 100°]", "Te1": "2 Ge at 2.72 and 3.29 Å and 2 Sb at 2.91 and 3.11 Å", "Te2": "4 Ge (2 at 2.81 to 2.89 and 2 at 3.25 to 3.46 Å) and 2 Sb at 3.05 and 3.13 Å", "Te3": "2 Ge at 2.75 and 3.12 Å and 3 Sb (1 at 2.95, 1 at 3.06 and 1 at 3.48 Å)", "Te4": "2 Ge at 2.88 and 3.23 Å and 3 Sb (1 at 2.94, 1 at 3.04 and 1 at 3.30 Å)", "Te5": "3 Ge (1 at 2.88, 1 at 2.93 and 1 at 2.99 Å) and 3 Sb (1 at 3.10, 1 at 3.27 and 1 at 3.34 Å)", "Te6": "3 Sb (1 at 2.91, 1 at 3.09 and 1 at 3.20 Å) and 2 Ge at 2.94 and 3.16 Å", "Te7 and Te31": "2 Ge (1 at 2.73 to 2.78 and 1 at 3.23 to 3.44 Å) and 3 Sb at 2.98 to 3.40 Å", "Te8": "2 Sb at 2.82 and 2.85 Å (92° apart) and 1 Ge at 3.17 Å", "Te9": "4 Ge (2 at 2.82 to 2.86 and 2 at 3.21 to 3.22 Å) and 1 Sb at 2.98 Å", "Te10": "3 Ge (1 at 2.79, 1 at 3.33 and 1 at 3.46 Å) and 2 Sb at 2.86 and 3.16 Å", "Te11": "3 Ge (1 at 2.71, 1 at 2.78 and 1 at 2.98 Å) and 2 Sb at 3.32 and 3.48 Å", "Te12": "4 Ge at 2.88 to 3.29 Å and 2 Sb at 2.98 and 3.24 Å", "Te13": "2 Ge at 2.73 and 2.93 Å and 1 Sb at 2.89 Å", "Te14": "5 Ge (3 at 2.69 to 2.90 and 2 at 3.29 to 3.35 Å)", "Te15": "3 Ge (1 at 2.80 and 2 at 3.11 Å) and 2 Sb at 2.92 and 3.35 Å", "Te16 and Te24": "2 Ge at 2.78 to 2.96 Å and 3 Sb (2 at 2.99 to 3.12 and 1 at 3.46 to 3.52 Å)", "Te17": "4 Sb at 2.85 to 3.29 Å and 1 Ge at 3.10 Å", "Te18": "3 Sb (1 at 2.85, 1 at 3.31 and 1 at 3.36 Å) and 2 Ge at 2.86 and 3.21 Å", "Te19": "4 Sb at 2.91 to 3.22 Å and 1 Ge at 3.21 Å", "Te20 and Te21": "2 Sb at 2.82 to 2.95 Å and 2 Ge at 3.14 to 3.16 Å", "Te22": "3 Sb (1 at 2.92, 1 at 3.02 and 1 at 3.07 Å) and 2 Ge at 3.06 and 3.34 Å", "Te23": "3 Sb (1 at 2.81, 1 at 3.31 and 1 at 3.43 Å) and 2 Ge at 2.83 and 3.04 Å", "Te25": "3 Sb (1 at 2.79, 1 at 2.99 and 1 at 3.30 Å) and 1 Ge at 3.21 Å", "Te26": "4 Ge (3 at 2.81 to 2.88 and 1 at 3.29 Å) and 1 Sb at 3.15 Å", "Te27": "2 Ge at 2.89 and 3.01 Å and 4 Sb at 3.08 to 3.28 Å", "Te28": "3 Sb (1 at 2.93, 1 at 3.10 and 1 at 3.17 Å) and 3 Ge (1 at 3.01, 1 at 3.10 and 1 at 3.11 Å)", "Te29": "3 Ge (1 at 2.73, 1 at 2.85 and 1 at 3.29 Å) and 1 Sb at 2.95 Å", "Te30": "3 Ge (1 at 2.76, 1 at 3.23 and 1 at 3.28 Å) and 1 Sb at 2.77 Å", "Te32": "1 Ge at 2.81 Å and 4 Sb at 3.01 to 3.31 Å"}, "shortest_distances_of_other_pairs_Å": {"Ge–Ge": 3.86, "Ge–Sb": 3.92, "Sb–Sb": 3.96}, "lowest_mixture_of_other_formulas": [{"formula": "GeSbTe3", "space_group": "R-3", "share_of_atoms": 0.668, "formation_energy_eV_per_atom": -0.108, "structure_is_by_analogy": true}, {"formula": "GeSb6Te10", "space_group": "R-3m", "share_of_atoms": 0.257, "formation_energy_eV_per_atom": -0.123, "structure_is_by_analogy": true}, {"formula": "Ge", "share_of_atoms": 0.075}], "energy_above_that_mixture_meV_per_atom": 66}, "structure": {"cell": {"a": 12.142, "b": 12.187, "c": 12.191, "alpha": 88.26, "beta": 89.83, "gamma": 89.71}, "sites": [["Ge", "1a", 0, 0, 0], ["Ge", "1a", -0.0006, 0.0104, 0.4867], ["Ge", "1a", 0.2405, 0.7397, 0.9932], ["Ge", "1a", 0.2627, 0.0073, 0.7356], ["Ge", "1a", 0.258, 0.4947, 0.7326], ["Ge", "1a", 0.2688, 0.5014, 0.2385], ["Ge", "1a", 0.4902, 0.5019, 0.4904], ["Ge", "1a", 0.4968, 0.722, 0.2219], ["Ge", "1a", 0.4978, 0.5011, 0.0015], ["Ge", "1a", 0.7593, 0.9951, 0.7311], ["Ge", "1a", 0.7632, 0.2457, 0.4839], ["Ge", "1a", 0.7735, 0.4943, 0.2368], ["Ge", "1a", 0.9938, 0.5024, 0.4897], ["Sb", "1a", 0.0084, 0.2434, 0.7067], ["Sb", "1a", 0.2511, 0.0118, 0.241], ["Sb", "1a", 0.2421, 0.7248, 0.4871], ["Sb", "1a", 0.2457, 0.2464, 0.9934], ["Sb", "1a", 0.4933, 0.0161, 0.4907], ["Sb", "1a", 0.4969, 0.0018, 0.9916], ["Sb", "1a", 0.5028, 0.2521, 0.7068], ["Sb", "1a", 0.7333, 0.7366, 0.994], ["Sb", "1a", 0.7423, 0.7376, 0.4954], ["Sb", "1a", 0.748, 0.2492, 0.9961], ["Sb", "1a", 0.7636, 0.0058, 0.2359], ["Sb", "1a", 0.9925, 0.4975, -0.0001], ["Sb", "1a", 0.9961, 0.7365, 0.72], ["Te", "1a", 0.0001, 0.9675, 0.2214], ["Te", "1a", -0.003, 0.9872, 0.7166], ["Te", "1a", 0.0019, 0.4853, 0.7152], ["Te", "1a", 0.0043, 0.7377, 0.9692], ["Te", "1a", 0.2436, 0.9794, 0.9701], ["Te", "1a", 0.2408, 0.9876, 0.4786], ["Te", "1a", 0.2536, 0.2311, 0.7156], ["Te", "1a", 0.2435, 0.2431, 0.2272], ["Te", "1a", 0.2566, 0.4822, 0.4693], ["Te", "1a", 0.2562, 0.7241, 0.7215], ["Te", "1a", 0.2519, 0.7281, 0.2151], ["Te", "1a", 0.2579, 0.49, 0.9692], ["Te", "1a", 0.4985, 0.4885, 0.7144], ["Te", "1a", 0.4979, 0.4844, 0.222], ["Te", "1a", 0.4951, 0.7289, 0.967], ["Te", "1a", 0.4983, 0.729, 0.4641], ["Te", "1a", 0.4978, 0.9763, 0.225], ["Te", "1a", 0.4956, 0.9768, 0.7224], ["Te", "1a", 0.5012, 0.2405, 0.9708], ["Te", "1a", 0.5034, 0.2462, 0.4654], ["Te", "1a", 0.7367, 0.2388, 0.2284], ["Te", "1a", 0.7464, 0.488, 0.9642], ["Te", "1a", 0.7467, 0.7252, 0.2244], ["Te", "1a", 0.7546, 0.2298, 0.7135], ["Te", "1a", 0.7497, 0.7324, 0.7241], ["Te", "1a", 0.7596, 0.4821, 0.4671], ["Te", "1a", 0.7545, 0.988, 0.968], ["Te", "1a", 0.7529, 0.9919, 0.4762], ["Te", "1a", 0.9972, 0.234, 0.4653], ["Te", "1a", 0.9999, 0.4769, 0.227], ["Te", "1a", 0.9966, 0.7299, 0.4651], ["Te", "1a", 0.9999, 0.2291, 0.9689]], "relaxed_in": "r²SCAN+rVV10", "before_relaxation": {"source": "a calculated one from the Materials Project", "space_group": "P1", "cell": {"a": 12.268, "b": 12.355, "c": 12.423, "alpha": 88.62, "beta": 89.99, "gamma": 89.74}, "sites": [["Ge", "1a", 0, 0, 0], ["Ge", "1a", 0.0012, 0.0147, 0.4854], ["Ge", "1a", 0.2475, 0.7377, 0.9942], ["Ge", "1a", 0.2494, 0.0118, 0.735], ["Ge", "1a", 0.253, 0.4991, 0.7305], ["Ge", "1a", 0.2589, 0.5103, 0.2341], ["Ge", "1a", 0.496, 0.5055, 0.4894], ["Ge", "1a", 0.4976, 0.7289, 0.2183], ["Ge", "1a", 0.4988, 0.5051, 0.0021], ["Ge", "1a", 0.7475, 0.9987, 0.7305], ["Ge", "1a", 0.7543, 0.2442, 0.4866], ["Ge", "1a", 0.7649, 0.5035, 0.2285], ["Ge", "1a", 0.9989, 0.5052, 0.4904], ["Sb", "1a", 0.002, 0.2468, 0.7043], ["Sb", "1a", 0.2427, 0.0177, 0.2359], ["Sb", "1a", 0.2473, 0.728, 0.4863], ["Sb", "1a", 0.2476, 0.2454, 0.9881], ["Sb", "1a", 0.4952, 0.0165, 0.4891], ["Sb", "1a", 0.4968, 0.0019, 0.9916], ["Sb", "1a", 0.4982, 0.2513, 0.7074], ["Sb", "1a", 0.7403, 0.7367, 0.9938], ["Sb", "1a", 0.7466, 0.7324, 0.4953], ["Sb", "1a", 0.7507, 0.2475, 0.9957], ["Sb", "1a", 0.757, 0.0117, 0.2329], ["Sb", "1a", 0.9949, 0.4988, 0.0005], ["Sb", "1a", 0.9968, 0.7409, 0.7155], ["Te", "1a", 0.0002, 0.9668, 0.2193], ["Te", "1a", 0.0007, 0.9923, 0.7122], ["Te", "1a", 0.0022, 0.4894, 0.7132], ["Te", "1a", 0.0041, 0.741, 0.9613], ["Te", "1a", 0.2437, 0.9841, 0.969], ["Te", "1a", 0.2436, 0.9895, 0.4714], ["Te", "1a", 0.2483, 0.2336, 0.7189], ["Te", "1a", 0.2504, 0.2458, 0.2199], ["Te", "1a", 0.2514, 0.4903, 0.464], ["Te", "1a", 0.2528, 0.728, 0.7193], ["Te", "1a", 0.2539, 0.7347, 0.2142], ["Te", "1a", 0.2565, 0.4941, 0.967], ["Te", "1a", 0.4932, 0.4877, 0.7119], ["Te", "1a", 0.4933, 0.4919, 0.2198], ["Te", "1a", 0.496, 0.7335, 0.9674], ["Te", "1a", 0.4993, 0.7314, 0.4592], ["Te", "1a", 0.499, 0.98, 0.221], ["Te", "1a", 0.4989, 0.9843, 0.7178], ["Te", "1a", 0.5, 0.2413, 0.9632], ["Te", "1a", 0.504, 0.2459, 0.4668], ["Te", "1a", 0.7423, 0.2423, 0.226], ["Te", "1a", 0.7457, 0.4907, 0.9696], ["Te", "1a", 0.7464, 0.7315, 0.2226], ["Te", "1a", 0.75, 0.232, 0.7136], ["Te", "1a", 0.7507, 0.7434, 0.7218], ["Te", "1a", 0.7524, 0.4865, 0.459], ["Te", "1a", 0.7544, 0.9914, 0.9665], ["Te", "1a", 0.755, 0.9929, 0.4692], ["Te", "1a", 0.9913, 0.2384, 0.4673], ["Te", "1a", 0.9955, 0.4822, 0.2246], ["Te", "1a", 0.996, 0.7324, 0.4663], ["Te", "1a", 0.998, 0.2326, 0.9613]]}}, "notes_on_the_results": {"notes": ["Through its 5 to 6 Te, each Ge shares edges with 3 to 6 Ge and 3 to 8 Sb, and corners with 0 to 5 Ge (Ge–Te–Ge 98 to 176°) and 0 to 6 Sb. Through its 6 Te, each Sb shares edges with 4 to 7 Ge and 3 to 6 Sb, and corners with 0 to 6 Ge and 0 to 4 Sb (Sb–Te–Sb 159 to 179°).", "Started from a learned potential's guess instead, DFT ends with 4 of the 58 atoms over 0.15 Å from the places that are given, by up to 0.26 Å for Ge. That is 15 meV higher for all 58 atoms together, though on another k-mesh.", "No other structure of this formula was found to lie lower.", "No moments survive from a start with parallel spins."], "on_the_method": {"known_error": "On compounds with a large volume per atom in our tests, it missed measured formation enthalpies by 0.06 eV per atom and volumes by 1.7% on average. Its competing phases and elements may have used any of our builds. Put on one zero, their energies agreed within 0.13 meV per atom in nine of ten, but about one magnetic run in fifty ended in another state."}}, "run_times": {"relaxation_and_ground_state": ["The learned potential PET-MAD, first guess at the structure, which DFT may not use (58 atoms): 14 s on 4 vCPUs (Intel Xeon).", "r²SCAN+rVV10 single point, 2 runs (58 atoms, 8 k-points, spin-polarised): 11 to 22 min each on 4 vCPUs.", "r²SCAN+rVV10 single point, 6 runs (58 atoms): from 57 s (3×3×3 k-mesh, light settings) to 3.8 min (48 k-points) on 16 vCPUs, summing to 13 min.", "r²SCAN+rVV10 relaxation, 2 runs (58 atoms, 3×3×3 k-mesh, spin-polarised, 8 steps): 10 to 16 min each on 16 vCPUs.", "r²SCAN+rVV10 relaxation, 2 runs (58 atoms, 6 steps): 7 s (12 k-points) and 11 s (3×3×3 k-mesh) on one H100 GPU.", "r²SCAN+rVV10 single point with band energies (58 atoms, 36 k-points, bands at 68 k-points): 7.5 min on 16 vCPUs (AMD EPYC).", "r²SCAN+rVV10 single point with density of states (58 atoms, 16 k-points, 128-point k-mesh for the density of states): 3.6 min on 16 vCPUs (Intel Xeon).", "r²SCAN+rVV10+SOC single point with density of states (58 atoms, 16 k-points, 128-point k-mesh for the density of states): 11 min on 16 vCPUs (AMD EPYC).", "Together these used 19 vCPU-hours and 18 s of an H100."]}}